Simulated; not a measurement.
{"formula": "Cu4ZrSe4", "space_group": "I-42m", "property": "orbital make-up of the electronic states", "method": {"name": "r²SCAN, with Löwdin's projections of the states", "program": "our DFT code", "known_error": "In our tests on 61 crystals, our DFT code and VASP agreed within 0.05 eV on a centre and 1 point on a share nine times in ten, but another choice of orbitals often changes a share by 10 to 60% of itself, and typically moves a centre by 0.1 eV, or by 0.3 for an early metal's d and 0.7 for a metal's p."}, "notes": ["Our DFT code projects the states on free atoms' orbitals, made orthogonal by Löwdin's method, and our own script averages over energy, so counts and shares are approximate.", "A shell's centre is the mean energy of the middle 80% of its filled states, over all its element's atoms, and its marks are the means around their 10% and 90% points. Its count includes its share of the bonds, so a formally empty shell has one too.", "Energies are from the valence-band top, and states are counted down to −12 eV, or −17 for Zr 4d and Se 4p. A shell may have gaps between its marks, so its centre is a mean and needn't be a level. Weight in a distant band can pull a mark far out, and the centre too.", "The shares of the highest filled and the lowest empty state are means over any states that are degenerate with them. Those within 0.3 eV can differ, since a flatter band nearby can outweigh that state.", "The rest of the states lies in shells that aren't named, such as most elements' outer s, or in no orbital, as between the atoms. At the lowest empty state it is so large that the named shells are a poor description. Most metals' empty p shells aren't projected on, so their neighbours' counts and shares take in part of that weight.", "These states are calculated without spin–orbit coupling, which would split Se 4p.", "The remaining notes are on the crystal's structure and ground state.", "r²SCAN puts Cu's and Ag's filled d levels too high, so such a compound's gap is typically 0.6 to 1.1 eV too narrow, and can close."], "structure": {"cell": {"a": 5.722, "c": 11.45}, "sites": [["Cu", "4c", 0, 0.5, 0], ["Cu", "4e", 0, 0, 0.2463], ["Zr", "2a", 0, 0, 0], ["Se", "8i", 0.2439, 0.2439, 0.3722]], "relaxed_in": "r²SCAN", "starting_structure": "a calculated one from the Alexandria database"}, "values": {"filled_shells": {"Cu 3d": {"electrons_per_atom": 9.8, "centre_eV": -1.94, "lower_mark_eV": -3.6, "upper_mark_eV": -0.9}, "Zr 4d": {"electrons_per_atom": 3.1, "centre_eV": -3.09, "lower_mark_eV": null, "upper_mark_eV": -0.7}, "Se 4p": {"electrons_per_atom": 4.7, "centre_eV": -3.49, "lower_mark_eV": -5.2, "upper_mark_eV": -0.7}}, "shares_within_0.3_eV_of_the_valence_band_top_percent": {"Cu 3d": 48, "Se 4p": 39, "Zr 4d": 9, "the rest": 4}, "shares_within_0.3_eV_of_the_conduction_band_bottom_percent": {"Zr 4d": 43, "Se 4p": 13, "Cu 3d": 6, "the rest": 38}, "shares_of_the_highest_filled_state_percent": {"Cu 3d": 49, "Se 4p": 29, "Zr 4d": 20, "the rest": 3}, "shares_of_the_lowest_empty_state_percent": {"Se 4p": 1, "the rest": 98}}, "ground_state": {"method": "r²SCAN", "program": "our DFT code", "energy_above_hull_meV_per_atom": 53, "magnetic_order": "none"}, "notes_on_the_results": {"notes": ["Part of Zr 4d lies far down, among the s bands, which pull its lower mark down to −8.2 eV, so that isn't given as a value."]}, "run_times": {"this_property": ["Our DFT code, r²SCAN single point with density of states (9 atoms, 5×5×5 k-mesh, 11×11×11 k-mesh for the density of states): 22 s on 16 vCPUs (AMD EPYC)."]}}